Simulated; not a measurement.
{"formula": "Li4SrP2", "space_group": "R-3m", "property": "band gap", "method": {"name": "HSE06, without phonons or spin–orbit coupling, but for the values that name the coupling", "program": "dft", "known_error": "In our tests on 150 semiconductors to which it gave 1 to 4 eV, HSE06 missed the measured gap by 0.3 eV on average, and was up to about 1 eV too narrow in ionic ones."}, "notes": ["Coordinates of k are in the reciprocal axes of the conventional cell."], "values": {"band_gap_eV": 1.65, "gap_type": "indirect", "valence_top_at": "Γ", "conduction_bottom_at": "zone-boundary point k = (0, 0.5, 1)", "least_direct_gap_eV": 2.47, "least_direct_gap_at": "Γ", "band_gap_with_spin_orbit_eV": 1.64}, "structure": {"cell": {"a": 4.284, "c": 23.526}, "sites": [["Li", "6c", 0, 0, 0.1377], ["Li", "6c", 0, 0, 0.4298], ["Sr", "3a", 0, 0, 0], ["P", "6c", 0, 0, 0.2458]], "relaxed_in": "r²SCAN", "starting_structure": "a calculated one from the Materials Project"}, "ground_state": {"method": "r²SCAN", "program": "dft", "energy_above_hull_meV_per_atom": 0, "band_gap_eV": 1.38, "magnetic_order": "none"}, "notes_on_the_results": {"notes": ["The gap with spin–orbit coupling is HSE06's, less the 0.01 eV that the coupling takes from the gap in r²SCAN on this structure."]}, "run_times": {"this_property": ["HSE06 single point with band energies (7 atoms, 196 k-points, bands at 1 k-point): 10 s on 16 vCPUs (AMD EPYC).", "r²SCAN+SOC single point with band energies (7 atoms, 81 k-points, with a search for the band edges over many further k-points): 6 s on 16 vCPUs (AMD EPYC).", "Together these used 4.3 vCPU-minutes.", "Of these, the runs added for a study of the band edges with spin–orbit coupling (methods run: r²SCAN+SOC) used 96 vCPU-seconds.", "A calculation may also rest on runs that weren't added for it."]}}